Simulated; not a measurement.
{"formula": "Sc2Pd6B", "space_group": "R-3m", "property": "electric field gradients and quadrupole couplings", "method": {"name": "r²SCAN", "program": "our DFT code", "known_error": "In our tests on 74 crystals, 83 quadrupole couplings of various elements lay typically 10% from the measured ones, and within 25% four times in five, though small ones can be far off."}, "notes": ["The gradients are for atoms at rest. Vzz is the tensor's principal value of largest size. A coupling is the size of eQVzz/h, for the isotope's tabulated quadrupole moment Q (Stone, IAEA, INDC(NDS)-0833, 2021).", "The gradient at Pd is what is left of large parts that cancel. In our repeats of gradients over 0.3 × 10²¹ V/m² that passed our other checks, our DFT code's and VASP's sizes differed by over a quarter at 3 of 36 sites of Pd and 12 of 55 of Pt."], "caution": "Some of these results are doubtful; see the notes after them.", "values": {"sites": {"Sc": {"Vzz_1e21_V_per_m2": -0.45, "asymmetry": 0.0, "isotope": "45Sc", "quadrupole_coupling_size_MHz": 2.39, "highest_NQR_line_MHz": 0.512}, "Pd": {"Vzz_1e21_V_per_m2": -5.81, "asymmetry": 0.86, "isotope": "105Pd", "quadrupole_coupling_size_MHz": 92.7, "highest_NQR_line_MHz": 25.1}, "B": {"Vzz_1e21_V_per_m2": -0.37, "asymmetry": 0.0, "Vzz_axis": "along c", "isotope": "11B", "quadrupole_coupling_size_MHz": 0.368, "highest_NQR_line_MHz": 0.184}}}, "structure": {"cell": {"a": 5.66, "c": 14.577}, "sites": [["Sc", "6c", 0, 0, 0.2523], ["Pd", "18h", 0.1638, 0.8362, 0.5795], ["B", "3a", 0, 0, 0]], "relaxed_in": "r²SCAN", "starting_structure": "a calculated one from the Alexandria database"}, "ground_state": {"method": "r²SCAN", "program": "our DFT code", "energy_above_hull_meV_per_atom": 0, "magnetic_order": "none"}, "notes_on_the_results": {"notes": ["By Löwdin's projections, B's p orbital along the axis of Vzz holds 0.94 electrons, and the two across it 0.85 each on average. These counts move charge from anions to cations, so they compare only between sites with like neighbours, and to about 0.03 electron. In our tests an imbalance of under 0.2 electron followed the gradient poorly.", "At Sc and Pd, a coarser mesh of k-points may change the gradient by up to a quarter, or by 0.04 × 10²¹ V/m² where it is small.", "Where the asymmetry is near 1, Vzz's sign and axis say little."]}, "run_times": {"this_property": ["Our DFT code, r²SCAN single point with electric field gradients, 2 runs (9 atoms): 8 s (11×11×11 k-mesh) and 12 s (15×15×15 k-mesh) on 16 vCPUs (AMD EPYC).", "Our DFT code, r²SCAN single point (9 atoms, 9×9×9 k-mesh): 15 s on 4 vCPUs (AMD EPYC).", "Together these used 6.3 vCPU-minutes."]}}